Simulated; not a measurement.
{"formula": "WFe14Al", "space_group": "P4/mmm", "property": "magnetocrystalline anisotropy and orbital moments", "method": {"name": "r²SCAN with spin–orbit coupling, in the projected form, by second variation, summed by tetrahedra, without the spins' canting", "program": "dft", "known_error": "On 20 ferromagnetic metals in our tests, given their measured structures and orders, it had the measured easy direction for 16 and the anisotropy constant within a factor of two for 10, but another order can reverse its sign. r²SCAN has no unique form for spins that can tilt. On 60 random magnets with small cells, in the DFT code but with smearing, older PAW data and coarser k-meshes, the spin–orbit part in its multicollinear form, which we trust less, differed from the projected form's by a median of 21%, and had the other sign for 6."}, "notes": ["With so heavy an element, second variation can be a third off a self-consistent result.", "The anisotropy is for 0 K, and includes the dipolar energy. We haven't tested the orbital moments against measurements.", "An element's sites are numbered as they come in the structure.", "The remaining notes are on the crystal's structure and ground state.", "r²SCAN puts the magnetic metals Cr, Fe and Co too low in energy beside many of their compounds, so one that has been made can seem unstable, most of all where that element is among its competing phases.", "The magnetic orders were compared without spin–orbit coupling, which is strong on W, and can change which is lowest.", "r²SCAN can give a metal moments that are too large, or that the real one lacks, and can choose the wrong order."], "values": {"anisotropy_constant_MJ_per_m3": -1.73, "anisotropy_energy_meV_per_magnetic_atom": -0.15, "easy_plane_at_right_angles_to": "c", "direction_is_clear_of_the_k_point_error": true, "field_that_turns_it_out_of_the_plane_T": 2.1, "spin_magnetisation_T": 2.07, "orbital_moments_μB": {"spins along c": {"W": 0.031, "Fe1": 0.054, "Fe2": 0.055, "Fe3": 0.057, "Fe4": 0.058, "Fe5": 0.06}, "spins along a": {"W": 0.041, "Fe1": 0.063, "Fe2": 0.049, "Fe3": 0.053, "Fe4": 0.052, "Fe5": 0.058}}}, "structure": {"cell": {"a": 5.734, "c": 5.847}, "sites": [["W", "1a", 0, 0, 0], ["Fe", "1b", 0, 0, 0.5], ["Fe", "1d", 0.5, 0.5, 0.5], ["Fe", "2e", 0, 0.5, 0.5], ["Fe", "2f", 0, 0.5, 0], ["Fe", "8r", 0.2503, 0.2503, 0.2554], ["Al", "1c", 0.5, 0.5, 0]], "relaxed_in": "r²SCAN", "starting_structure": "a calculated one from the Alexandria database"}, "ground_state": {"method": "r²SCAN", "program": "dft", "energy_above_hull_meV_per_atom": 37, "magnetic_order": "ferrimagnetic"}, "notes_on_the_results": {"notes": ["Spin–orbit coupling is added to the collinear state by second variation. In r²SCAN the spin moments within atomic spheres are W −0.72, Fe1 2.74, Fe2 2.82, Fe3 2.84, Fe4 2.66, Fe5 2.58, Al −0.14 μB. The magnetic atoms are taken to be those of Fe1, Fe2, Fe3, Fe4 and Fe5.", "The spins lie in the plane at right angles to c. Along c they cost 0.148 meV per magnetic atom more, so K = −1.73 MJ/m³, to within about 0.11 from the k-points and how they are summed.", "In meV per magnetic atom, the energy along a less that along c is made of −0.135 from spin–orbit coupling in second variation with smearing, −0.008 from removing the smearing and −0.005 from the dipolar fields between the atoms (without a sample's shape). Half the change in each element's spin–orbit energy is W −0.144, Fe +0.019, Al +0.000. That splits what two elements cause together equally between them, and would add up to the first part if second order were exact.", "Orbital moments are means over a site's atoms, projected on orthogonalised (Löwdin) atomic orbitals, in second variation, and positive where parallel to the atom's spin.", "As a magnet it has no easy axis, and so no magnetic hardness.", "The dipolar part is summed over the spin density of the run without spin–orbit coupling. It leaves out each atom's field on itself, taking an atom to be all the points that lie nearest to it.", "In its projected form, r²SCAN sees the spin density only along the direction that is being tested, so a tilt of the spins away from that direction has no exchange field. Symmetry lets the spins cant when they lie along some of these directions. The projected form leaves out the energy of that canting, which can exceed the whole anisotropy, and reverse its sign.", "The finest k-mesh has 2,000 points. The directions' energies are summed on it by tetrahedra, which have no smearing but converge more slowly with the k-mesh. The density, the spin and orbital moments and the elements' shares have a Gaussian smearing of 0.1 eV. The PAW data and the cutoff, of 561 eV, are the defaults of the DFT code."]}, "run_times": {"this_property": ["r²SCAN single point (16 atoms, 250 k-points, spin-polarised): 26 s on 8 vCPUs (Intel Xeon).", "NumPy and SciPy, dipolar sum over the spin density: 9 s on 8 vCPUs (Intel Xeon).", "r²SCAN single point with force-theorem magnetic anisotropy, continued from the converged state (16 atoms, 250 k-points, 2,000-point k-mesh for the non-self-consistent bands, spin-polarised): 5.8 min on 8 vCPUs (Intel Xeon).", "Together these used 51 vCPU-minutes."]}}